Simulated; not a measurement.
{"formula": "C12H15N3O7S", "space_group": "P2_1", "property": "Bader charges", "method": {"name": "r²SCAN+rVV10, with Bader's analysis of the density", "program": "our DFT code", "known_error": "In our tests on over 100 crystals, our DFT code's and VASP's mean charges of an element differed by 0.01 e in the median, and by about 0.3 e at most, in perchlorates, where our DFT code's match a calculation with all the electrons."}, "notes": ["Sites are numbered by element in the order of the structure's list, and are given only where an element's atoms differ by 0.05 e or more.", "A Bader charge is not an oxidation state: in a salt it's usually smaller, and in an alloy it also counts how the atoms share the space.", "Our own script averages the atoms' charges, and gives any maximum of the density on a bond between two like atoms of a non-metal or metalloid to those atoms.", "The remaining notes are on the crystal's structure and ground state.", "In a crystal of molecules, the gap in r²SCAN+rVV10 was typically 35 to 45% narrower than by G₀W₀ in our tests."], "values": {"mean_charges_e": {"C": 0.35, "H": 0.37, "O": -1.31, "N": -1.33, "S": 3.36}, "charges_of_unlike_sites_e": {"C1": -0.01, "C2": 0.02, "C3": 0.03, "C4": 1.05, "C5": 1.07, "C6": -0.2, "C7": 0.0, "C8": -0.01, "C9": 0.01, "C10": 0.0, "C11": 0.62, "C12": 1.64, "H1": 0.09, "H2": 0.08, "H3": 0.5, "H4": 0.62, "H5": 0.08, "H6": 0.53, "H7": 0.49, "H8": 0.1, "H9": 0.49, "H10": 0.47, "H11": 0.12, "H12": 0.08, "H13": 0.63, "H14": 0.66, "H15": 0.65, "O1": -1.41, "O2": -1.41, "O3": -1.25, "O4": -1.41, "O5": -1.23, "O6": -1.21, "O7": -1.24, "N1": -1.32, "N2": -1.38, "N3": -1.29}, "mean_basin_volumes_Å3": {"C": 8.8, "H": 4.0, "O": 17.7, "N": 14.6, "S": 5.1}}, "structure": {"cell": {"a": 6.458, "b": 12.804, "c": 8.466, "beta": 104.4}, "sites": [["C", "2a", 0.0976, 0, 0.502], ["C", "2a", 0.0974, 0.9075, 0.417], ["C", "2a", 0.1424, 0.0029, 0.6704], ["C", "2a", 0.1482, 0.8155, 0.5061], ["C", "2a", 0.1913, 0.9098, 0.7572], ["C", "2a", 0.2696, 0.2906, 0.184], ["C", "2a", 0.279, 0.3946, 0.1337], ["C", "2a", 0.3111, 0.2656, 0.3476], ["C", "2a", 0.3282, 0.4731, 0.2485], ["C", "2a", 0.3603, 0.3447, 0.4649], ["C", "2a", 0.368, 0.4494, 0.4151], ["C", "2a", 0.4023, 0.3205, 0.639], ["H", "2a", 0.0652, 0.9049, 0.2854], ["H", "2a", 0.0623, 0.0723, 0.4347], ["H", "2a", 0.1145, 0.7168, 0.3152], ["H", "2a", 0.113, 0.6057, 0.8476], ["H", "2a", 0.1431, 0.0751, 0.7361], ["H", "2a", 0.2162, 0.7486, 0.7336], ["H", "2a", 0.2291, 0.6598, 0.5031], ["H", "2a", 0.2484, 0.4128, 0.0049], ["H", "2a", 0.2358, 0.9682, 0.9879], ["H", "2a", 0.2821, 0.836, 0.9797], ["H", "2a", 0.3069, 0.1853, 0.3864], ["H", "2a", 0.3363, 0.5541, 0.2129], ["H", "2a", 0.3619, 0.6263, 0.897], ["H", "2a", 0.3938, 0.2111, 0.7906], ["H", "2a", 0.4341, 0.494, 0.6338], ["O", "2a", 0.0211, 0.2298, 0.9106], ["O", "2a", 0.1577, 0.0965, 0.1178], ["O", "2a", 0.236, 0.6235, 0.8053], ["O", "2a", 0.3947, 0.176, 0.9713], ["O", "2a", 0.3819, 0.2211, 0.6713], ["O", "2a", 0.4102, 0.5269, 0.5236], ["O", "2a", 0.4527, 0.3877, 0.7467], ["N", "2a", 0.154, 0.7214, 0.4385], ["N", "2a", 0.1929, 0.8197, 0.672], ["N", "2a", 0.2376, 0.9035, 0.9197], ["S", "2a", 0.2028, 0.1914, 0.0357]], "relaxed_in": "r²SCAN+rVV10", "starting_structure": "a measured one from the Crystallography Open Database"}, "ground_state": {"method": "r²SCAN+rVV10", "program": "our DFT code", "energy_above_hull_meV_per_atom": 154, "magnetic_order": "none"}, "notes_on_the_results": {"notes": ["The remaining notes are on the crystal's structure and ground state.", "Its volume ends 6% smaller than in the measured structure from which it began. The calculation leaves out thermal and zero-point expansion."]}, "run_times": {"this_property": ["Our DFT code, r²SCAN+rVV10 single point with Bader charges (76 atoms, 60 k-points): 36 s on 16 vCPUs (AMD EPYC)."]}}